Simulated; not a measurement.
{"material": "amorphous SiO₂/largely crystalline HfO₂ with an oxide layer of 75% Mg and 25% W", "family": "dipole layers between amorphous silica and largely crystalline hafnia", "design": {"dopant": "Mg", "codopant": "W", "share": 25}, "added_cations_1e14_per_cm2": {"Mg": 5.44, "W": 1.81}, "method": "Learned potentials made this structure. NEP89 quenched the two films, and PET-MAD relaxed them, and then, with every mass set to 25 u, melted the middle of the stack at 5000 K, held it at 3200 K for 4.5 ps, cooled it to 1400 K in 9 ps and then to 100 K, and relaxed it. r²SCAN at 500 eV (PAW, Γ point, dipole correction) then relaxed it for up to 12 steps, towards 0.12 eV/Å. Atoms tagged 0 stayed where the potentials put them, and those tagged 2 moved as one body. The undoped stacks' and crystalline oxides' values were calculated beforehand in the DFT code, with the same PAW files. A threshold shift is the vacuum step of a blank, which is the same stack with a layer of HfO₂, less this stack's.", "check_against_measurements": "This method missed its check: for six elements, differences between mean shifts were 0.32 V off, where 0.25 was allowed and predicting no change gives 0.44. That supports a large change's direction, and not its size. The other quantities are unchecked. No measured shift was compared for W.", "limits": "There is no silicon channel, gate metal or fixed charge, and the layer was put at the interface by hand. The potentials have no explicit long-range electrostatics. PET-MAD's energies favour large dipoles more than r²SCAN's do, so it probably exaggerates differences between layers. The slab's free faces can set its gap. The melt's height is fixed by an assumed volume for each oxide, which the added thickness mostly repeats.", "note": "This is one small glass. Its step scatters from glass to glass by 0.6 to 1.2 V, depending on the layer, so only the mean of many is a prediction. A state's shares are as the DFT code divides it among the atoms, and another division would give other shares.", "zero_of_the_shifts": "The blank only adds HfO₂ to HfO₂, which should shift nothing, yet its vacuum step lies 0.26 ± 0.05 V from that of the stack with no layer, for an unknown cause. So the zero of these shifts is unsure by about that much, and those from the blank were mostly more negative than the measured ones. This layer's mean shift is negative from the blank and positive from the stack with no layer, so the calculation doesn't show which way it moves a threshold.", "threshold_shift_of_all_cells_V": {"mean": -0.252, "standard_error": 0.067, "cells": 127, "mean_from_the_stack_with_no_layer": 0.016}, "r2SCAN": {"vacuum_step_hafnia_less_silica_eV": -1.123, "slab_gap_eV": 2.906, "highest_filled_state_shares": {"Si": 0.0, "O": 0.95, "Hf": 0.05, "Mg": 0.0, "W": 0.0}, "lowest_empty_state_shares": {"Si": 0.0, "O": 0.38, "Hf": 0.04, "Mg": 0.01, "W": 0.57}, "threshold_shift_V": -0.969, "largest_force_left_eV_per_angstrom": 0.074, "dopants": {"Mg": {"effective_coordination_number": 4.09, "oxygen_bond_angstrom": 1.998, "share_of_its_oxygens_on_Si": 0.45, "share_of_its_oxygens_on_Hf": 0.6}, "W": {"effective_coordination_number": 4.43, "oxygen_bond_angstrom": 1.826, "share_of_its_oxygens_on_Si": 0.0, "share_of_its_oxygens_on_Hf": 0.78}}, "Si_O_Si_bridges": 41, "oxygens_on_one_Si": 14, "O_O_bonds": 0}, "structure_from_the_learned_potentials": {"cell_angstrom": [10.5, 10.5, 29.0], "elements": "Si O Si Si Si O O O O Si O O Si O O O O O Si O O Si O O Si Si O Si O Si O O O O Si O O Si O Si O O O Si Si O Si Si Si O Si O O O Si O O O O O O O O Si O O O O O Si O O O Hf Hf Hf Hf Hf Hf O Hf O Hf O O O O O Hf Hf O O O O Hf O O O Hf O O O O O Hf O O O O Hf Hf Hf Hf O O O O O O O O Hf O Hf O O O Hf O O O O Hf O O O O Hf O Hf O O Hf O O Mg W Mg W Mg Mg Mg O O O O O O O O O O O Mg", "tags": "11110110001110111110001100100110001001000111100100111100011001000011011112122121111121212221122221111212121121221211221111211221112211222222122211111111111111111111", "positions_angstrom": [[6.997, 10.238, 16.424], [8.764, 1.201, 9.976], [6.519, 7.564, 12.128], [2.2, 7.106, 9.625], [8.864, 7.868, 6.536], [10.215, 2.027, 12.134], [1.388, 5.895, 10.225], [5.533, 2.681, 6.873], [7.373, 4.471, 6.233], [2.384, 2.802, 9.089], [4.198, 3.45, 14.717], [0.052, 7.908, 12.815], [4.993, 4.956, 11.902], [10.433, 10.126, 8.764], [4.004, 9.962, 10.603], [9.106, 3.742, 10.503], [9.185, 8.339, 10.526], [3.495, 1.893, 9.855], [8.043, 7.547, 9.659], [9.747, 3.645, 5.584], [7.304, 3.575, 8.677], [9.928, 2.061, 5.964], [5.397, 8.369, 12.937], [1.686, 0.334, 11.513], [4.35, 5.27, 8.993], [6.373, 3.944, 7.384], [2.238, 8.151, 10.946], [0.784, 9.171, 7.752], [3.167, 4.187, 8.874], [9.25, 8.613, 12.174], [2.165, 2.727, 12.711], [6.188, 0.344, 5.854], [8.029, 0.079, 7.7], [1.421, 7.861, 8.437], [1.322, 1.924, 11.638], [2.064, 2.247, 7.625], [4.922, 0.519, 8.207], [6.103, 2.02, 12.145], [10.311, 8.581, 6.615], [8.949, 4.845, 6.366], [3.718, 6.763, 9.072], [9.077, 10.138, 12.637], [7.984, 7.759, 12.774], [8.525, 4.532, 9.228], [4.595, 0.739, 9.799], [1.906, 10.106, 7.069], [2.13, 1.106, 6.492], [8.947, 2.286, 11.132], [5.07, 1.144, 6.707], [5.334, 5.141, 7.724], [4.646, 1.898, 14.846], [3.011, 9.294, 13.155], [5.832, 1.254, 10.749], [8.12, 5.946, 9.848], [7.746, 10.481, 6.094], [3.649, 1.097, 5.908], [9.071, 6.394, 5.861], [5.19, 4.987, 10.314], [5.466, 3.465, 12.282], [9.815, 1.931, 7.593], [0.899, 1.515, 5.494], [5.546, 1.266, 13.501], [9.45, 4.824, 7.923], [9.256, 0.728, 8.532], [8.181, 7.773, 8.021], [7.981, 8.925, 5.654], [3.592, 5.427, 12.551], [7.747, 2.143, 12.255], [8.751, 1.072, 5.377], [2.744, 9.571, 11.575], [6.655, 7.887, 10.503], [1.172, 2.644, 10.156], [0.452, 6.764, 17.858], [7.122, 9.098, 23.194], [5.4, 7.888, 17.26], [8.872, 6.514, 22.095], [5.37, 1.262, 22.092], [1.968, 2.567, 17.694], [5.37, 6.511, 22.096], [7.505, 8.859, 17.208], [7.098, 5.214, 19.494], [5.344, 5.994, 20.056], [9.236, 1.1, 14.025], [0.815, 5.429, 13.622], [1.869, 10.393, 23.564], [8.882, 4.292, 17.763], [0.125, 5.105, 21.616], [1.752, 4.023, 19.022], [0.121, 9.1, 23.195], [1.87, 6.512, 22.1], [0.117, 10.354, 21.611], [8.615, 8.812, 19.667], [1.898, 1.024, 20.037], [3.619, 10.35, 21.608], [0.121, 3.848, 23.197], [7.122, 2.375, 21.805], [1.868, 2.699, 23.62], [7.022, 6.627, 18.029], [8.863, 7.594, 18.193], [6.95, 0.692, 17.79], [6.667, 4.519, 16.008], [8.872, 7.949, 23.622], [1.15, 8.404, 15.619], [5.37, 10.39, 23.565], [7.135, 10.155, 19.558], [0.122, 7.631, 21.805], [0.394, 0.702, 14.7], [5.354, 1.021, 19.928], [8.869, 10.391, 23.569], [3.55, 10.251, 19.471], [8.872, 1.263, 22.094], [3.621, 9.098, 23.193], [0.101, 0.155, 19.364], [1.87, 7.952, 23.623], [3.524, 1.106, 17.992], [4.189, 6.225, 17.807], [7.123, 10.348, 21.609], [3.62, 7.624, 21.807], [5.301, 9.096, 19.047], [4.028, 3.688, 17.792], [5.373, 6.837, 15.561], [5.388, 2.114, 18.089], [0.12, 2.382, 21.802], [2.199, 4.16, 14.175], [2.024, 6.406, 19.993], [7.122, 7.625, 21.806], [8.868, 5.14, 23.566], [4.587, 5.027, 16.184], [8.788, 0.921, 19.959], [8.966, 6.155, 19.792], [5.371, 2.698, 23.619], [3.617, 5.098, 21.613], [3.468, 5.217, 19.428], [0.379, 1.46, 17.951], [7.118, 5.099, 21.611], [3.62, 2.375, 21.805], [5.369, 5.14, 23.569], [3.619, 3.847, 23.196], [8.872, 2.699, 23.622], [1.868, 1.264, 22.091], [1.675, 3.391, 15.946], [5.371, 7.95, 23.62], [7.121, 3.846, 23.194], [1.87, 5.142, 23.576], [8.994, 3.157, 15.011], [4.812, 9.86, 14.023], [8.447, 4.495, 16.067], [1.158, 6.456, 12.008], [1.401, 8.266, 17.426], [4.298, 6.888, 13.838], [0.037, 6.956, 14.537], [1.928, 10.153, 14.576], [5.644, 1.914, 16.101], [7.95, 0.282, 15.292], [5.573, 9.598, 15.925], [3.527, 0.762, 14.906], [10.282, 9.239, 17.722], [3.211, 8.493, 17.245], [1.764, 9.215, 19.104], [3.117, 5.766, 15.108], [6.09, 6.011, 12.493], [6.473, 3.483, 18.966], [9.12, 6.142, 15.7], [0.347, 5.325, 19.569]]}, "structure_after_r2SCAN": {"cell_angstrom": [10.5, 10.5, 29.0], "elements": "Si O Si Si Si O O O O Si O O Si O O O O O Si O O Si O O Si Si O Si O Si O O O O Si O O Si O Si O O O Si Si O Si Si Si O Si O O O Si O O O O O O O O Si O O O O O Si O O O Hf Hf Hf Hf Hf Hf O Hf O Hf O O O O O Hf Hf O O O O Hf O O O Hf O O O O O Hf O O O O Hf Hf Hf Hf O O O O O O O O Hf O Hf O O O Hf O O O O Hf O O O O Hf O Hf O O Hf O O Mg W Mg W Mg Mg Mg O O O O O O O O O O O Mg", "tags": "11110110001110111110001100100110001001000111100100111100011001000011011112122121111121212221122221111212121121221211221111211221112211222222122211111111111111111111", "positions_angstrom": [[7.296, 9.922, 16.236], [8.785, 1.196, 9.974], [6.605, 7.472, 12.093], [2.198, 7.086, 9.608], [8.864, 7.868, 6.536], [10.3, 2.001, 12.106], [1.385, 5.856, 10.17], [5.533, 2.681, 6.873], [7.373, 4.471, 6.233], [2.384, 2.802, 9.089], [4.377, 3.267, 14.598], [0.107, 7.785, 12.829], [5.142, 4.859, 11.855], [10.433, 10.126, 8.764], [4.022, 9.927, 10.539], [9.14, 3.728, 10.501], [9.286, 8.204, 10.506], [3.514, 1.897, 9.86], [8.085, 7.508, 9.643], [9.747, 3.645, 5.584], [7.304, 3.575, 8.677], [9.928, 2.061, 5.964], [5.42, 8.187, 12.891], [1.694, 0.263, 11.41], [4.35, 5.27, 8.993], [6.373, 3.944, 7.384], [2.262, 8.1, 10.938], [0.784, 9.171, 7.752], [3.167, 4.187, 8.874], [9.343, 8.522, 12.141], [2.29, 2.605, 12.644], [6.188, 0.344, 5.854], [8.029, 0.079, 7.7], [1.421, 7.861, 8.437], [1.391, 1.85, 11.586], [2.064, 2.247, 7.625], [4.922, 0.519, 8.207], [6.205, 1.914, 12.073], [10.311, 8.581, 6.615], [8.949, 4.845, 6.366], [3.718, 6.763, 9.072], [9.246, 10.076, 12.486], [8.036, 7.761, 12.77], [8.535, 4.507, 9.224], [4.605, 0.728, 9.78], [1.906, 10.106, 7.069], [2.13, 1.106, 6.492], [9.018, 2.267, 11.126], [5.07, 1.144, 6.707], [5.334, 5.141, 7.724], [4.84, 1.731, 14.766], [3.115, 9.306, 13.079], [5.896, 1.184, 10.675], [8.105, 5.909, 9.84], [7.746, 10.481, 6.094], [3.649, 1.097, 5.908], [9.071, 6.394, 5.861], [5.234, 4.944, 10.268], [5.599, 3.365, 12.203], [9.815, 1.931, 7.593], [0.899, 1.515, 5.494], [5.626, 1.101, 13.375], [9.45, 4.824, 7.923], [9.256, 0.728, 8.532], [8.181, 7.773, 8.021], [7.981, 8.925, 5.654], [3.756, 5.291, 12.55], [7.832, 2.056, 12.238], [8.751, 1.072, 5.377], [2.779, 9.532, 11.522], [6.718, 7.883, 10.491], [1.176, 2.617, 10.14], [0.882, 6.396, 17.661], [7.516, 8.74, 22.984], [5.743, 7.608, 17.131], [9.266, 6.156, 21.885], [5.764, 0.904, 21.882], [2.319, 2.248, 17.542], [5.764, 6.153, 21.886], [7.863, 8.539, 16.942], [7.473, 4.881, 19.297], [5.73, 5.673, 19.852], [9.44, 0.98, 13.921], [0.993, 5.323, 13.604], [2.263, 10.035, 23.353], [9.032, 3.975, 17.585], [0.519, 4.747, 21.406], [2.101, 3.662, 18.894], [0.515, 8.743, 22.985], [2.264, 6.154, 21.889], [0.512, 9.996, 21.401], [8.989, 8.502, 19.395], [2.28, 0.681, 19.82], [4.013, 9.992, 21.398], [0.515, 3.49, 22.987], [7.516, 2.017, 21.595], [2.262, 2.341, 23.41], [7.364, 6.321, 17.842], [9.209, 7.235, 17.937], [7.268, 0.386, 17.584], [6.94, 4.337, 15.75], [9.266, 7.592, 23.412], [1.662, 8.161, 15.548], [5.764, 10.033, 23.355], [7.523, 9.85, 19.361], [0.516, 7.273, 21.594], [0.576, 0.516, 14.581], [5.719, 0.674, 19.731], [9.263, 10.033, 23.359], [3.914, 9.857, 19.218], [9.266, 0.905, 21.884], [4.015, 8.74, 22.983], [0.47, -0.172, 19.182], [2.265, 7.594, 23.413], [3.891, 0.792, 17.821], [4.5, 5.966, 17.674], [7.517, 9.99, 21.399], [4.014, 7.266, 21.597], [5.743, 8.756, 18.917], [4.344, 3.399, 17.624], [5.62, 6.586, 15.421], [5.718, 1.796, 17.923], [0.514, 2.025, 21.592], [2.371, 4.023, 14.12], [2.419, 6.069, 19.784], [7.516, 7.267, 21.596], [9.262, 4.782, 23.356], [4.851, 4.782, 16.048], [9.172, 0.618, 19.753], [9.358, 5.828, 19.556], [5.765, 2.341, 23.409], [4.011, 4.74, 21.403], [3.855, 4.861, 19.254], [0.769, 1.076, 17.719], [7.512, 4.741, 21.401], [4.014, 2.018, 21.595], [5.763, 4.782, 23.359], [4.013, 3.489, 22.986], [9.266, 2.341, 23.412], [2.262, 0.906, 21.881], [1.904, 3.169, 15.854], [5.765, 7.592, 23.409], [7.515, 3.488, 22.984], [2.265, 4.784, 23.366], [9.29, 3.048, 14.824], [4.948, 9.712, 13.954], [8.702, 4.343, 15.901], [1.145, 6.343, 11.96], [1.804, 7.932, 17.374], [4.41, 6.719, 13.828], [0.309, 6.87, 14.556], [2.129, 10.015, 14.603], [5.939, 1.761, 15.926], [8.157, 0.055, 15.083], [5.837, 9.338, 15.798], [3.727, 0.604, 14.948], [10.689, 8.881, 17.517], [3.634, 8.388, 17.35], [2.032, 8.826, 19.075], [3.309, 5.572, 15.114], [6.285, 5.886, 12.395], [6.745, 3.178, 18.832], [9.404, 6.045, 15.734], [0.745, 5.006, 19.393]]}, "run_times": ["melt and quench of 2 cells with the learned potential PET-MAD, 64 runs (164 atoms): 1,999 to 5,488 s each on 4 vCPUs (AMD EPYC, Intel Xeon).", "r²SCAN relaxation, 128 runs (164 atoms): 104 to 896 s each on 16 vCPUs (AMD EPYC, Intel Xeon).", "HSE06 single point, 4 runs (164 atoms): 408 to 715 s each on 16 vCPUs (AMD EPYC, Intel Xeon)."]}